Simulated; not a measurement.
{"formula": "KTl2AlF6", "space_group": "Fm-3m", "property": "band gap", "method": {"name": "HSE06, without phonons or spin–orbit coupling, but for the values that name the coupling", "program": "dft", "known_error": "In our tests on ten halides of Tl or Pb, HSE06 without spin–orbit coupling missed the measured gap by 0.3 eV on average, either way."}, "notes": ["The change that spin–orbit coupling makes to the gap is from HSE06 made self-consistent with it.", "In our tests on five halides of Tl or Pb, HSE06's gap with the coupling was 0.4 to 1.0 eV narrower than the measured one."], "structure": {"cell": {"a": 8.656}, "sites": [["K", "4a", 0, 0, 0], ["Tl", "8c", 0.25, 0.25, 0.25], ["Al", "4b", 0.5, 0.5, 0.5], ["F", "24e", 0.2905, 0, 0]], "relaxed_in": "r²SCAN", "starting_structure": "a calculated one from the Open Quantum Materials Database"}, "values": {"band_gap_eV": 5.86, "gap_type": "direct", "valence_top_at": "X", "conduction_bottom_at": "X", "least_direct_gap_eV": 5.86, "band_gap_with_spin_orbit_eV": 5.62, "least_direct_gap_with_spin_orbit_eV": 5.62}, "ground_state": {"method": "r²SCAN", "program": "dft", "energy_above_hull_meV_per_atom": 0, "band_gap_eV": 5.03, "band_gap_with_spin_orbit_eV": 4.77, "magnetic_order": "none"}, "run_times": {"this_property": ["HSE06 single point with band energies, 3 runs (10 atoms, 3×3×3 k-mesh): from 5 s to 7 s (both of those: bands at 1 k-point) on 16 vCPUs, summing to 19 s.", "HSE06+SOC single point with band energies (10 atoms, 3×3×3 k-mesh, bands at 1 k-point): 25 s on 16 vCPUs (Intel Xeon).", "Together these used 12 vCPU-minutes."]}}